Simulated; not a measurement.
{"formula": "ZnSiAsP", "space_group": "I2_12_12_1", "property": "point defect", "of": {"defect": "P vacancy"}, "method": {"name": "HSE06 supercell at one k-point, with the atoms held where r²SCAN left them after a search in PBEsol, and corrected for its size", "program": "VASP 6.6.1, with our DFT code for the band gap and the permittivities, and pydefect 0.10.1 for the correction", "known_error": "Seven anion vacancies' levels were 0.5 eV from measured ones on average."}, "notes": ["Charges from +3 to −1 were calculated, in a supercell of 48 atoms whose images lie 10.2 Å apart. There, at one mean-value k-point, away from Γ, VASP relaxed twelve defect structures with PBEsol, and then, with r²SCAN, the best at each charge that the defect held. A relaxation stops, often at its first step in the second functional, once it is predicted to gain under 4 meV more in the first or 8 meV in the second, and that gain is counted. One that runs out of steps may have up to 50 meV left. The size correction (after Kumagai and Oba) uses a static permittivity of 11.9.", "The remaining notes are on the crystal's structure and ground state.", "The gap in r²SCAN is typically 20 to 30% too narrow, by our tests."], "structure": {"cell": {"a": 5.471, "b": 5.509, "c": 10.694}, "sites": [["Zn", "4c", 0, 0.25, 0.1175], ["Si", "4c", 0, 0.25, 0.6213], ["As", "4a", 0.26, 0, 0.25], ["P", "4b", 0.25, 0.5197, 0]], "relaxed_in": "r²SCAN", "starting_structure": "a calculated one from the Materials Project"}, "values": {"host_band_gap_eV": 1.81, "stable_charges": [1, 0, -1], "transition_levels": [{"charges": "+1/0", "above_valence_band_eV": 0.7, "below_conduction_band_eV": 1.11}, {"charges": "0/-1", "above_valence_band_eV": 0.98, "below_conduction_band_eV": 0.84}]}, "ground_state": {"method": "r²SCAN", "program": "our DFT code", "energy_above_hull_meV_per_atom": 8, "magnetic_order": "none"}, "notes_on_the_results": {"notes": ["VASP then ran HSE06 on three of the defect's structures and on the perfect cell, with the atoms held. Those are the states that were stable in r²SCAN or might become so, and the hybrid hasn't tested any other charge. The valence-band top is the perfect cell's highest level, moved by r²SCAN's step from its k-point to the true top, and the gap of 1.8 eV is HSE06's by our DFT code.", "As the Fermi level rises through the gap, the defect's charge goes from +1 to 0, then −1. (+1/0) lies 0.70 eV above the valence-band top and 1.11 eV below the conduction-band bottom. (0/−1) lies 0.98 eV above the valence-band top and 0.84 eV below the conduction-band bottom.", "Counting from the valence-band top, the study from r²SCAN's energies, in the same gap, has (+1/0) at 0.71 eV; (0/−1) at 1.06 eV.", "At a charge of +1, its 2 nearest Si (at first 2.27 Å away) move about 0.2 Å inwards, and its 2 nearest Zn (at first 2.38 Å away) move about 0.45 Å outwards. At a charge of 0, with one unpaired electron and 51% of the atoms' spin on two Si, its 2 nearest Si (at first 2.27 Å away) move about 0.2 Å inwards, and its 2 nearest Zn (at first 2.38 Å away) move about 0.3 Å outwards. At a charge of −1, its 2 nearest Si (at first 2.27 Å away) move about 0.2 Å inwards, and its 2 nearest Zn (at first 2.38 Å away) move about 0.5 Å inwards."]}, "run_times": {"this_property": ["Our DFT code, r²SCAN single point (8 atoms, 72 k-points): 11 s on 4 vCPUs (Intel Xeon Platinum 8259CL).", "Our DFT code, HSE06 single point with band energies (8 atoms, 5×5×5 k-mesh, bands at 3 k-points): 69 s on 16 vCPUs (AMD EPYC).", "Our DFT code, r²SCAN single point with band energies (8 atoms, 128 k-points, bands at 4 k-points): 10 s on 4 vCPUs (AMD EPYC).", "Our DFT code, r²SCAN DFPT Γ-point phonons, permittivity and Born charges with their ground state (8 atoms, 128 k-points, 432-point k-mesh for the density and further k-points of its own for the field's response): 43 s on 16 vCPUs (AMD EPYC).", "pydefect, finite-size charge corrections, 13 runs: 2 to 4 s each on 4 vCPUs (AMD EPYC), summing to 36 s.", "Its runs, timed or not, include those on the perfect crystal, and the semilocal search for the defect's structures."]}}